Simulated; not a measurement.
{"formula": "CaAu6Zn2", "space_group": "P6/mmm", "property": "optical response and colour of a metal", "method": {"name": "r²SCAN", "program": "dft", "known_error": "In our tests on 21 metals, its reflectance near 633 nm missed the measured one by 4 percentage points in the median, but by 19 to 28 in copper, TiN and AuAl₂, and in an earlier test by 38 in VN."}, "notes": ["The spectrum is that of independent particles, without local fields or spin–orbit coupling. The free electrons' damping isn't calculated, but taken as 0.1 eV. The transitions between bands are smeared by 0.1 eV, and their lifetimes, which would smooth peaks and dips, are left out.", "A reflectance is a flat surface's at normal incidence, and the colour is that of its mirror reflection in daylight. They and ε are means over polarisations. The film is free-standing and has that mean ε, and the sunlight is AM1.5G. The sphere is far smaller than the wavelength, and a value for a range is a mean over photon energy.", "r²SCAN puts the filled d bands of Au too high, so any transitions from them begin too low, in a true metal by some tenths of an eV.", "The lowest plasmon is taken as the first energy at which ε₁ rises through zero with an ε₂ under 2, or under 5 if that zero is sharp. The strongest peak of energy loss can lie far higher. Over 8 eV ε₁ often grazes zero, so the plasmon can be many eV wide, and another zero could have counted. Its energy hasn't been tested against measurement."], "values": {"unscreened_plasma_energy_of_free_electrons_eV": 6.38, "least_unscreened_plasma_energy_over_polarisations_eV": 5.84, "polarisation_of_plasmon_and_onset": "along c", "lowest_plasmon_eV": 8.67, "interband_onset_eV": null, "reflectance_percent": {"450 nm": 63, "550 nm": 63, "633 nm": 65, "650 nm": 65}, "permittivity_at_633_nm": {"ε1": -9.1, "ε2": 14}, "interband_ε2": {"0.5 eV": 48, "0.75 eV": 17, "1 eV": 14, "1.25 eV": 16, "1.5 eV": 15, "2 eV": 14, "3 eV": 6.0, "5 eV": 4.0}, "plasmonic_quality_−ε1/ε2_at_633_nm": 0.65, "colour_CIELAB": {"L*": 84, "a*": 2, "b*": 2, "C*": 3}, "sunlight_absorbed_by_an_opaque_piece_percent": 29, "daylight_through_a_10_nm_film_percent": 32, "width_of_hyperbolic_range_eV": 0.0, "absorption_of_a_small_sphere_in_water_um2_per_um3": {"400 to 700 nm": 25, "700 to 1350 nm": 5.1}, "mean_interband_ε2_from_800_to_2500_nm": 19}, "structure": {"cell": {"a": 5.568, "c": 7.07}, "sites": [["Ca", "1a", 0, 0, 0], ["Au", "6i", 0.5, 0, 0.2063], ["Zn", "2d", "1/3", "2/3", 0.5]], "relaxed_in": "r²SCAN", "starting_structure": "a calculated one from the Alexandria database"}, "ground_state": {"method": "r²SCAN", "program": "dft", "energy_above_hull_meV_per_atom": 100, "magnetic_order": "none"}, "notes_on_the_results": {"notes": ["The free electrons' plasma energy is 6.38 eV (5.8 across c and 7.3 along c). The plasmon is given for light polarised along c, where the crystal conducts best. That polarisation's ε₁ first rises through zero at 3.96 eV, but with an ε₂ of 4.3 that is too damped to count as a plasmon. With such a loss a zero counts only if its width is under a fifth of its energy, and this one's width is 1.54 eV. The lowest zero that is sharp, or has little loss, is the plasmon at 8.67 eV.", "For light polarised along c, the ε₂ of the transitions between bands is already over 1 at 0.3 eV, the lowest energy that is looked at, so no onset is given. A clear window, in which it stays under 1 just above the plasmon, is looked for only where the plasmon lies under 5 eV.", "At 633 nm, by axis, ε is −6.6 + 16i across c and −14 + 9.7i along c. Depending on the polarisation, it reflects 60% across c and 76% along c, a contrast of 17 points by the unrounded values.", "The absorption of a small sphere of it in water has no strong, clear peak between 0.5 and 5 eV, but rises to 96 μm² per μm³ by 5 eV. The sphere's plasmon needs ε₁ near −3.5 and a small ε₂.", "From 5.70 eV to 7.09 eV, ε₁ is negative for one polarisation and positive for another, and that is the widest of several such stretches. But to count as hyperbolic it has to be larger in size than ε₂ in both, and no such range is 0.05 eV wide. Within that stretch it comes nearest at 6.56 eV, where ε is 0.09 + 3.2i across c and −0.34 + 2.7i along c."]}, "run_times": {"this_property": ["r²SCAN single point with independent-particle optics (9 atoms, 384 k-points, 136 bands, k·p interpolation between the k-points): 2.5 min on 4 vCPUs (Intel Xeon)."]}}